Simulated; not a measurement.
{"material": "amorphous Ge₂₉Se₇₁", "family": "selector and phase-change alloys", "design": {"base": "Se", "second": "Ge", "second_percent": 29, "third": null, "third_percent": 0, "fourth": null, "fourth_percent": 0}, "nominal_atomic_percent": {"Ge": 29.0, "Se": 71.0}, "method": "One cell of this glass, which learned potentials quenched from the melt and DFT then relaxed. One cell's values scatter about the glass's. The melts were cooled under a load, which was chosen to bring six trial glasses near their measured densities. So fast a quench leaves more disorder than a real glass has, and the composition may really crystallise or unmix. VASP then calculated the cells in r²SCAN+rVV10 at one k-point, without spin. A cell counts as relaxed if no force is over 0.15 eV/Å. A learned potential proposes how the ions follow a strain or a field, and directions in which it slides are pinned. That can leave one cell's modulus a fifth too high. The moduli are Voigt's averages, an upper bound. Neighbours are counted within 0.4 Å of the sum of their covalent radii but not across four-membered rings, and their means are over the atoms. The mean bond length averages each kind of bond's median. The formation energy is from the elements' crystals and molecules, whose runs had their own cutoff and k-meshes, with no correction. The electrons' responses are plain r²SCAN's. The spectrum is of independent electrons on a finer mesh, with the empty bands raised by HSE06's shift. Tauc's line is fitted where α is 100,000 to 400,000 per cm. The index is at 1550 nm, from that spectrum alone. The index leaves out the defects' absorption, below the Tauc gap or under 0.25 eV in r²SCAN. A nearly gapless cell's index can be a fifth from the others'.", "check_against_measurements": {"summary": "Against measurements on chalcogenide films and glasses, this method's mean error, and its root-mean-square error in a change, were: density 3% low and 4% (32 cases, and 1 with no value); Young's modulus 14% low and 20% (32 cases); index 7% high and 11% (18 cases); dielectric constant κ 4% high and 24% (8 cases, and 2 with no value); Tauc gap 22% low and 29% (27 cases). Over amorphous materials of all sorts, they were 1% high and 2% for 50 bond lengths, and 1% high and 13% for 53 coordination numbers. Between like materials the Tauc gap did no better than predicting no change. There were too few cases to judge dielectric constant κ. No formation energy or thermal conductivity was compared.", "properties": {"density": {"bar": "met", "least_change_taken_as_resolved": "10%"}, "Young's modulus": {"bar": "missed, with an error in a change of 20%, against a bar of 13% and 44% for predicting no change", "least_change_taken_as_resolved": "22%"}, "refractive index": {"bar": "missed, with an error in a change of 11%, against a bar of 3.5% and 22% for predicting no change", "least_change_taken_as_resolved": "13%"}, "mean bond length": {"bar": "missed, with an error in a change of 2.7% among films, against a bar of 2% and 22% for predicting no change", "least_change_taken_as_resolved": "4%"}, "mean coordination number": {"bar": "missed, with an error in a change of 13% (15% among films), against a bar of 10% and 69% for predicting no change", "least_change_taken_as_resolved": "17%"}}, "failed": {"Tauc gap, between like materials": "an error in a change of 29%, against a bar of 9% and 24% for predicting no change"}}, "atoms_in_the_cell": {"Ge": 29, "Se": 71}, "density_g_per_cm3": 4.086, "youngs_modulus_gpa": 15.33, "mean_coordination": 2.6, "mean_bond_length_angstrom": 2.378, "formation_energy_ev_per_atom": -0.171, "static_dielectric_constant": 7.586, "refractive_index": 2.411, "tauc_gap_ev": 1.522, "bulk_modulus_gpa": 10.451, "shear_modulus_gpa": 6.105, "electronic_dielectric_constant": 5.741, "hse06_gap_between_levels_at_gamma_ev": 1.536, "failures": [], "structure_from_the_learned_potential": {"cubic_cell_side_angstrom": 14.52, "positions_angstrom": {"Ge": [[6.125, 9.547, 2.451], [12.902, 11.679, 6.32], [2.423, 12.544, 0.986], [13.754, 13.812, 1.407], [10.47, 8.353, 1.036], [7.268, 7.246, 10.313], [7.742, 0.878, 4.012], [3.256, 2.004, 10.756], [11.959, 13.951, 12.803], [3.406, 4.399, 13.196], [13.729, 4.277, 3.501], [5.172, 4.301, 5.393], [6.51, 10.489, 10.952], [8.032, 13.844, 10.583], [1.958, 11.192, 6.593], [12.056, 8.726, 7.578], [4.197, 9.096, 8.751], [10.24, 5.702, 8.646], [5.611, 6.972, 3.906], [13.45, 5.433, 6.952], [0.949, 13.841, 7.326], [12.775, 7.94, 13.285], [7.271, 2.216, 0.766], [10.224, 14.508, 1.515], [11.458, 5.435, 0.857], [7.997, 0.286, 7.769], [8.534, 3.518, 6.493], [14.223, 11.304, 13.468], [1.638, 3.801, 5.02]], "Se": [[4.462, 0.514, 13.845], [7.752, 10.263, 0.834], [2.203, 8.883, 10.094], [11.339, 0.899, 11.044], [6.666, 14.381, 5.843], [12.157, 4.255, 8.616], [8.533, 5.184, 10.241], [8.64, 13.495, 2.924], [3.901, 14.383, 11.639], [14.473, 2.245, 4.448], [10.88, 11.257, 5.147], [3.622, 2.573, 4.873], [9.217, 5.815, 6.513], [4.792, 3.665, 11.427], [6.649, 7.232, 12.615], [4.502, 4.359, 0.803], [12.407, 10.841, 8.474], [2.509, 10.564, 2.329], [6.748, 4.445, 0.121], [9.644, 1.994, 7.912], [4.731, 13.068, 0.934], [10.979, 5.067, 13.087], [4.83, 7.704, 1.783], [9.68, 10.256, 2.211], [1.258, 5.458, 3.351], [9.114, 1.206, 11.645], [0.106, 10.49, 5.241], [12.834, 12.045, 11.72], [2.634, 13.318, 5.74], [6.85, 0.631, 13.577], [5.5, 7.084, 8.703], [12.817, 7.479, 1.215], [9.205, 12.978, 8.723], [6.276, 0.395, 9.401], [10.249, 13.067, 14.178], [13.043, 5.833, 12.265], [1.912, 6.647, 10.632], [9.633, 2.251, 0.937], [4.587, 11.317, 3.143], [4.005, 6.372, 5.562], [1.034, 2.644, 11.32], [6.734, 4.922, 3.724], [1.291, 11.97, 8.748], [14.13, 7.619, 7.419], [5.948, 1.635, 2.648], [10.607, 8.903, 13.233], [1.664, 2.823, 13.578], [12.7, 3.576, 1.509], [3.375, 1.664, 8.418], [1.201, 4.697, 7.18], [3.542, 9.451, 6.448], [6.297, 3.512, 7.309], [13.237, 13.993, 6.488], [13.487, 11.43, 1.18], [13.601, 0.605, 13.974], [10.953, 8.896, 5.436], [10.942, 7.789, 9.423], [5.051, 11.248, 9.27], [5.286, 9.143, 12.522], [12.132, 14.512, 2.959], [1.398, 14.325, 2.178], [8.358, 9.337, 10.04], [0.219, 9.092, 12.84], [1.054, 1.538, 8.089], [7.318, 12.292, 12.23], [12.164, 5.305, 4.92], [9.495, 6.332, 1.86], [9.215, 2.709, 4.337], [7.086, 8.748, 4.453], [1.836, 12.265, 13.241], [2.607, 6.604, 12.938]]}}, "structure_relaxed_by_dft": {"cubic_cell_side_angstrom": 14.635, "positions_angstrom": {"Ge": [[5.822, 9.536, 2.354], [13.082, 11.662, 6.271], [2.374, 12.884, 0.898], [13.863, 14.039, 1.368], [11.157, 8.838, 1.774], [7.316, 7.31, 10.392], [7.818, 0.964, 4.007], [3.302, 2.051, 10.817], [11.996, 13.965, 12.92], [3.578, 4.473, 13.228], [13.787, 4.146, 3.584], [5.116, 4.326, 5.481], [6.522, 10.537, 11.072], [7.969, 13.947, 10.639], [2.034, 11.205, 6.62], [12.119, 8.725, 7.513], [4.29, 9.137, 8.758], [10.271, 5.771, 8.723], [5.354, 7.07, 4.051], [13.462, 5.363, 7.033], [0.981, 13.84, 7.41], [13.174, 8.03, 13.608], [7.41, 2.252, 0.779], [10.3, 14.587, 1.552], [11.933, 5.636, 0.94], [7.978, 0.32, 7.786], [8.568, 3.573, 6.522], [14.412, 11.431, 13.554], [1.576, 3.725, 5.202]], "Se": [[4.562, 0.618, 13.973], [7.356, 10.047, 0.64], [2.215, 8.782, 9.942], [11.337, 0.672, 11.067], [6.678, 14.587, 5.824], [12.138, 4.27, 8.754], [8.604, 5.279, 10.369], [8.733, 13.635, 3.041], [4.025, 14.589, 11.77], [14.53, 2.151, 4.65], [11.1, 11.241, 5.02], [3.6, 2.541, 5.015], [9.256, 5.865, 6.582], [4.889, 3.711, 11.414], [6.569, 7.268, 12.659], [4.722, 4.506, 0.703], [12.531, 10.839, 8.421], [2.286, 10.9, 2.212], [6.979, 4.493, 0.079], [9.663, 1.997, 7.923], [4.724, 13.208, 0.966], [11.245, 5.3, 13.294], [4.159, 7.845, 2.146], [9.191, 10.382, 2.09], [1.213, 5.36, 3.523], [9.158, 1.123, 11.75], [0.213, 10.409, 5.3], [12.932, 12.089, 11.832], [2.652, 13.37, 5.799], [6.96, 0.614, 13.742], [5.655, 7.17, 8.665], [13.811, 7.085, 1.073], [9.146, 13.095, 8.76], [6.252, 0.439, 9.421], [10.34, 13.083, 14.363], [13.131, 6.118, 12.173], [2.003, 6.562, 10.565], [9.766, 2.241, 1.043], [4.447, 11.497, 3.016], [3.901, 6.348, 5.812], [1.122, 2.73, 11.475], [6.537, 5.046, 3.732], [1.35, 11.928, 8.79], [14.174, 7.555, 7.439], [6.016, 1.732, 2.636], [11.165, 9.16, 13.902], [1.845, 2.879, 13.702], [12.802, 3.511, 1.581], [3.319, 1.739, 8.457], [1.08, 4.591, 7.383], [3.76, 9.615, 6.429], [6.335, 3.542, 7.354], [13.404, 13.983, 6.491], [13.699, 11.645, 1.178], [13.557, 0.677, 14.034], [11.262, 8.894, 5.255], [10.969, 7.891, 9.399], [5.093, 11.294, 9.358], [5.136, 9.104, 12.42], [12.227, 14.61, 2.971], [1.377, 0.046, 2.11], [8.419, 9.408, 10.241], [0.484, 9.271, 13.019], [1.01, 1.42, 8.211], [7.296, 12.401, 12.319], [12.211, 5.214, 4.995], [10.102, 6.518, 2.072], [9.213, 2.863, 4.34], [6.959, 8.805, 4.304], [1.754, 12.698, 13.258], [2.547, 6.585, 12.894]]}}, "run_times": ["melt and quench on a learned NEP in LAMMPS, and an anneal on PET-MAD-S 1.6, 6 runs (100 atoms): 1,033 to 1,195 s each on 4 vCPUs (AMD EPYC).", "r²SCAN+rVV10 relaxation in VASP, 6 runs (100 atoms): 370 to 1,486 s each on 16 vCPUs (AMD EPYC, Intel Xeon).", "r²SCAN response to a field in VASP, 4 runs (100 atoms): 935 to 3,420 s each on 16 vCPUs (AMD EPYC, Intel Xeon).", "r²SCAN+rVV10 force constants in VASP, 4 runs (100 atoms): 425 to 513 s each on 16 vCPUs (AMD EPYC, Intel Xeon).", "r²SCAN+rVV10 elastic constants in VASP, 6 runs (100 atoms): 825 to 1,074 s each on 16 vCPUs (AMD EPYC, Intel Xeon).", "HSE06 levels in VASP, 4 runs (100 atoms): 151 to 190 s each on 16 vCPUs (Intel Xeon).", "r²SCAN optical spectrum in VASP, 4 runs (100 atoms): 423 to 475 s each on 16 vCPUs (Intel Xeon)."]}